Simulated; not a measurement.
{"formula": "TmRh3C", "space_group": "Pm-3m", "property": "surface energy and work function", "of": {"face": "(1 1 0)", "terminations": ["TmRhC, with 2 Rh at 1.46 Å beneath it as cut", "2 Rh, with TmRhC at 1.46 Å beneath it as cut"]}, "method": {"name": "r²SCAN on a slab", "program": "our DFT code", "known_error": "In our r²SCAN tests, work functions were 0.2 eV too low on average and up to 0.7 (37 faces of 16 crystals), and five elements' mean surface energies within 21% of measurement; compounds' are untested."}, "notes": ["The surface stress is rough: in our test on one face of a metal, it went from 0.8 to 1.9 N/m with the mesh and the thickness.", "The cut breaks 25.0 Rh–Rh (2.91 Å), 25.0 Tm–Rh (2.91 Å) and 8.3 Rh–C (2.06 Å) bonds per nm², for the two new faces together.", "The slab's two sides differ, so its energy and stress are their means, and any pair of numbers is in the order of the terminations.", "The slab is bare and stoichiometric. A learned potential (PET-OMat) chose its cut and starting positions, from which r²SCAN relaxed it, with its middle held. A reconstruction may have been missed, and no other thickness was tried.", "The remaining notes are on the crystal's structure and ground state.", "Tm is calculated as trivalent, with its 4f electrons held in the core, so their moment and levels are left out. Its PAW file is pslibrary's, regenerated with an added f projector that was set by agreement with VASP."], "values": {"mean_surface_energy_J_per_m2": 2.31, "work_function_eV": [3.68, 4.01], "mean_tensile_surface_stress_averaged_over_directions_N_per_m": 2.9, "outer_atoms_move_out_from_slab_middle_A": [{"Rh": -0.1, "C": 0.1, "Tm": -0.12}, {"Rh": -0.17}]}, "structure": {"cell": {"a": 4.122}, "sites": [["Tm", "1a", 0, 0, 0], ["Rh", "3c", 0, 0.5, 0.5], ["C", "1b", 0.5, 0.5, 0.5]], "relaxed_in": "r²SCAN", "starting_structure": "a calculated one from the Materials Project", "slab": {"atoms": 25, "thickness_A": 14.6, "surface_cell": {"a": 4.12, "b": 5.83, "gamma": 90.0}}}, "ground_state": {"method": "r²SCAN", "program": "our DFT code", "energy_above_hull_meV_per_atom": 30, "magnetic_order_without_4f_moments": "none"}, "notes_on_the_results": {"notes": ["Another cut of this face gives 2.09 J/m²."]}, "run_times": {"this_property": ["The learned potential PET-OMat, first guess at the structure, which DFT may not use (5 atoms): 8 s on 4 vCPUs (AMD EPYC).", "The learned potential PET-OMat, screening and relaxations of candidate slabs, 3 runs (at most 112 atoms): from 29 s (1 face) to 2.7 min (7 faces) on 16 vCPUs (AMD EPYC), summing to 3.8 min.", "Our DFT code, r²SCAN relaxation in a fixed cell, 5 runs (cell with vacuum): from 24 s (20 atoms, 81 k-points, 5 steps) to 81 s (60 atoms, 28 k-points, 6 steps) on 16 vCPUs (AMD EPYC), summing to 4.0 min.", "Our DFT code, r²SCAN single point, 7 runs: from 23 s (10 atoms, 1,610 k-points) to 1.8 min (60 atoms, 60 k-points, cell with vacuum) on 16 vCPUs (AMD EPYC), summing to 5.3 min.", "Our DFT code, r²SCAN single point, 3 runs (5 atoms): from 29 s (3,136 k-points) to 47 s (3,220 k-points) on 4 vCPUs (AMD EPYC), summing to 1.9 min.", "Together these used 3.7 vCPU-hours.", "These runs were for 5 cuts of its faces together."]}}